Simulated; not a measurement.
{"formula": "YRhTeO6", "space_group": "P-31c", "property": "Seebeck coefficient against doping and temperature", "of": {"carriers": "holes"}, "method": {"name": "Boltzmann equation at a constant relaxation time, on r²SCAN's bands with spin–orbit coupling", "program": "The DFT code and BoltzTraP2 26.3.1", "known_error": "In our only tests with gaps over 1 eV in r²SCAN, on three oxides and TiCoSb, whose gaps reach 2.2 eV, it fell short of all 14 measured coefficients, typically by a third. Our checks add no k-points between the lines that a note describes, so a value can occasionally be off by several times what they show, above all where many bands cross near an edge, as in a supercell."}, "notes": ["Each mass is that of one parabolic band with as many holes and the same conductivity or Seebeck coefficient.", "The values without an axis are for grains of all orientations side by side.", "While one sign of carrier conducts, the coefficient depends on how the relaxation time changes with energy, and not on its length. The second set of values has scattering in proportion to the density of states, which in doped crystals missed measurements by more, nearly always falling short, and sometimes had the wrong sign.", "Doping only moves the Fermi level in the static crystal's bands, which is crude at 10²¹ per cm³. Phonon drag and polarons are left out, and whether the crystal can be so doped or so heated isn't calculated.", "The remaining notes are on the crystal's structure and ground state.", "In our tests on compounds of Rh, Ir, Pd, Pt or Au with oxygen or a halogen, the gap in r²SCAN was typically 30 to 50% narrower than HSE06's, which may itself be too wide."], "caution": "Some of these results are doubtful; see the notes after them.", "structure": {"cell": {"a": 5.188, "c": 9.68}, "sites": [["Y", "2b", 0, 0, 0], ["Rh", "2c", "1/3", "2/3", 0.25], ["Te", "2d", "2/3", "1/3", 0.25], ["O", "12i", 0.0137, 0.3637, 0.6392]], "relaxed_in": "r²SCAN", "starting_structure": "a guess, made by putting other elements into another crystal's structure, and relaxing or resizing it with learned potentials"}, "values": {"net_doping_per_cm3": [1e+18, 1e+19, 1e+20, 1e+21], "seebeck_coefficient_microvolt_per_K": {"300 K": [836, 638, 439, 238], "600 K": [866, 668, 469, 269], "900 K": [889, 690, 492, 292]}, "seebeck_coefficient_with_scattering_by_density_of_states_microvolt_per_K": {"300 K": [852, 654, 455, 254], "600 K": [884, 685, 487, 286], "900 K": [904, 705, 507, 307]}, "seebeck_coefficient_by_axis_microvolt_per_K": {"a": {"300 K": [840, 642, 443, 242], "600 K": [866, 667, 469, 268], "900 K": [887, 688, 490, 290]}, "c": {"300 K": [null, null, null, null], "600 K": [null, null, null, null], "900 K": [null, null, null, null]}}, "conductivity_over_relaxation_time_1e18_per_ohm_m_s": {"300 K": [0.0026, 0.026, 0.25, 2.5], "600 K": [0.002, 0.02, 0.2, 1.9], "900 K": [0.0016, 0.016, 0.16, 1.6]}, "conductivity_over_relaxation_time_by_axis_1e18_per_ohm_m_s": {"a": {"300 K": [0.0035, 0.035, 0.35, 3.4], "600 K": [0.0028, 0.028, 0.28, 2.7], "900 K": [0.0023, 0.023, 0.23, 2.2]}, "c": {"300 K": [null, null, null, null], "600 K": [null, null, null, null], "900 K": [null, null, null, null]}}, "fermi_level_below_the_valence_band_top_eV": {"300 K": [-0.21, -0.15, -0.09, -0.02], "600 K": [-0.45, -0.33, -0.21, -0.08], "900 K": [-0.7, -0.52, -0.34, -0.16]}, "conductivity_mass_in_electron_masses": {"300 K": [11, 11, 11, 11], "600 K": [14, 14, 14, 15], "900 K": [17, 17, 17, 18]}, "seebeck_mass_in_electron_masses": {"300 K": [14, 14, 14, 13], "600 K": [9.0, 9.0, 8.9, 8.6], "900 K": [7.1, 7.1, 7.1, 6.9]}, "highest_power_factor_over_relaxation_time_1e10_W_per_m_K2_s": {"300 K": 14, "600 K": 14, "900 K": 14}, "doping_at_that_power_factor_per_cm3": {"300 K": 1e+21, "600 K": 1e+21, "900 K": 1e+21}, "seebeck_coefficient_at_that_power_factor_microvolt_per_K": {"300 K": 238, "600 K": 269, "900 K": 292}, "gap_of_these_bands_eV": 2.58}, "ground_state": {"method": "r²SCAN", "program": "dft", "energy_above_hull_meV_per_atom": 0, "magnetic_order": "none"}, "notes_on_the_results": {"notes": ["The holes are so heavy that they may hop rather than move in bands, which the calculation assumes.", "The bands have a gap of 2.58 eV, against a gap of 2.60 eV without spin–orbit coupling.", "Within 0.3 eV of their top, the valence bands have maxima at M (one valley), at L (3 valleys), at M (3 valleys, 0.12 eV lower), at Γ (one valley, 0.20 eV lower) and further off at other points. Valleys with a barrier of under 15 meV between them count as one. Where two bands cross, the interpolation can make the crossing look like a valley.", "The sums count the calculated bands' states within 1.2 eV of the band edges, with BoltzTraP2's limit on the Fermi function's argument (fd._FD_XMAX) set to 60. For the second set, our script finds the mean squared velocity at each energy in bins of 0.005 meV, on up to eight randomly shifted k-meshes.", "BoltzTraP2 interpolated the bands from 109 k-points that symmetry leaves distinct, and misses further points near the edges by about 3 meV. The crystal's lattice planes lie up to 9.7 Å apart, so each k-point near a band edge was put on a line of 16 across the zone, at right angles to those planes. As a check, the sums were repeated with lines of half as many, and with a Fourier series that is smoother from one line to the next, each time with other random shifts. That changes the given tables of Seebeck coefficients and conductivities by 2% or less, with a coefficient's size taken as at least 86 μV/K and at most 500. Any that it changes by over 5%, or doesn't give, is null, as is an axis's coefficient wherever its conductivity is. So is any mass or power factor that rests on one, or itself changes by over 10%, or whose best doping isn't settled.", "The highest power factor is sought among the dopings of 10¹⁷ to 10²¹ per cm³ that give the coefficient the carriers' own sign, and leave the Fermi level within 0.5 eV of the gap. At 300, 600 and 900 K it is still rising at one of those limits."]}, "run_times": {"this_property": ["r²SCAN+SOC single point with band energies, 2 runs (18 atoms, 48 k-points): 19 s (bands at 35 k-points) and 20 s (bands at 28 k-points) on 16 vCPUs (Intel Xeon).", "r²SCAN+SOC single point with band energies (18 atoms, 48 k-points, bands at 84 k-points): 3.0 min on 4 vCPUs (Intel Xeon).", "BoltzTraP2, band interpolation and Boltzmann transport, 3 runs (18 atoms, 12 bands): from 19 s (57 irreducible k-points) to 27 s (109 irreducible k-points) on 4 vCPUs (AMD EPYC), summing to 71 s.", "BoltzTraP2, band interpolation and search for valleys (18 atoms, 12 bands, 31 irreducible k-points): 3 s on 4 vCPUs (AMD EPYC).", "Together these used 27 vCPU-minutes."]}}